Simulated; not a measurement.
{"formula": "BaLaTe2", "space_group": "P6_3/mmc", "property": "optical response and colour of a metal", "method": {"name": "r²SCAN+rVV10", "program": "dft", "known_error": "In our tests on 21 metals, its reflectance near 633 nm missed the measured one by 4 percentage points in the median, but by 19 to 28 in copper, TiN and AuAl₂, and in an earlier test by 38 in VN."}, "notes": ["The spectrum is that of independent particles, without local fields or spin–orbit coupling. The free electrons' damping isn't calculated, but taken as 0.1 eV. The transitions between bands are smeared by 0.1 eV, and their lifetimes, which would smooth peaks and dips, are left out.", "A reflectance is a flat surface's at normal incidence, and the colour is that of its mirror reflection in daylight. They and ε are means over polarisations. The film is free-standing and has that mean ε, and the sunlight is AM1.5G. The sphere is far smaller than the wavelength, and a value for a range is a mean over photon energy. The dip is the lowest clear local minimum from 390 to 750 nm, and its place is only rough.", "r²SCAN+rVV10 misplaces the f levels of La, so the transitions from or to them are unreliable.", "The lowest plasmon is taken as the first energy at which ε₁ rises through zero with an ε₂ under 2, or under 5 if that zero is sharp. The strongest peak of energy loss can lie far higher."], "caution": "The crystal's structure or ground state is in some doubt; see the notes after the results.", "structure": {"cell": {"a": 4.654, "c": 16.069}, "sites": [["Ba", "2c", "1/3", "2/3", 0.25], ["La", "2a", 0, 0, 0], ["Te", "4f", "1/3", "2/3", 0.6143]], "relaxed_in": "r²SCAN+rVV10", "starting_structure": "a calculated one from the Alexandria database"}, "values": {"unscreened_plasma_energy_of_free_electrons_eV": 3.06, "least_unscreened_plasma_energy_over_polarisations_eV": 2.94, "polarisation_of_plasmon_and_onset": "along c", "lowest_plasmon_eV": 1.35, "interband_onset_eV": null, "width_of_clear_window_above_plasmon_eV": 0.0, "reflectance_percent": {"450 nm": 22, "550 nm": 13, "633 nm": 12, "650 nm": 11}, "permittivity_at_633_nm": {"ε1": 3.3, "ε2": 1.7}, "dip_in_reflectance": {"wavelength_nm": 680, "reflectance_percent": 11}, "interband_ε2": {"0.5 eV": 15, "0.75 eV": 4.2, "1 eV": 3.6, "1.25 eV": 2.8, "1.5 eV": 2.6, "2 eV": 1.6, "3 eV": 3.3, "5 eV": 7.6}, "colour_CIELAB": {"L*": 44, "a*": 4, "b*": -16, "C*": 17}, "sunlight_absorbed_by_an_opaque_piece_percent": 70, "daylight_through_a_10_nm_film_percent": 83, "width_of_hyperbolic_range_eV": 0.0, "absorption_of_a_small_sphere_in_water_um2_per_um3": {"400 to 700 nm": 5.7, "700 to 1350 nm": 20}, "mean_interband_ε2_from_800_to_2500_nm": 4.4}, "ground_state": {"method": "r²SCAN+rVV10", "program": "dft", "energy_above_hull_meV_per_atom": 50, "magnetic_order": "none"}, "notes_on_the_results": {"notes": ["The free electrons' plasma energy is 3.06 eV (2.9 across c and 3.3 along c). The plasmon is given for light polarised along c, where the crystal conducts best. With the transitions between bands, the lowest plasmon lies at 1.35 eV, where that polarisation's ε₁ rises through zero and ε₂, with the free electrons' part, is 1.7. By axis, the lowest plasmons are: none under 8 eV (a zero at 1.35 eV is too damped) across c and 1.35 eV along c.", "Up to 8 eV, the mean ε₂ of the transitions between bands has a local peak of 8.7 at 5.4 eV. For light polarised along c, the ε₂ of the transitions between bands is already over 1 at 0.3 eV, the lowest energy that is looked at, so no onset is given. It is over 1 at the plasmon, so no clear window, in which it would stay under 1, opens there.", "Between 0.5 and 5 eV, a small sphere of it in water absorbs with its most prominent peak at 1.16 eV, where its cross-section for each volume is 31 μm² per μm³ and ε is −2.6 + 2.5i for the polarisation that absorbs most. The sphere's plasmon needs ε₁ near −3.5 and a small ε₂.", "From 6.10 eV to 6.29 eV, ε₁ is negative for one polarisation and positive for another. But to count as hyperbolic it has to be larger in size than ε₂ in both, and no such range is 0.05 eV wide. Within that stretch it comes nearest at 6.18 eV, where ε is −0.56 + 7.7i across c and 0.62 + 8.7i along c.", "The remaining notes are on the crystal's structure and ground state.", "Another structure of this formula, one from Alexandria in space group R-3m, lies 23 meV per atom below the crystal."]}, "run_times": {"this_property": ["r²SCAN+rVV10 single point with independent-particle optics (8 atoms, 300 k-points, 168 bands, k·p interpolation between the k-points): 2.4 min on 4 vCPUs (Intel Xeon)."]}}